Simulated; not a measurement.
{"material": "amorphous Ga₀.₇Y₀.₃O₁.₅ on GaN", "family": "amorphous insulators on GaN and silicon carbide", "design": {"channel": "GaN", "host": "Ga", "guest": "Y", "share": 0.3, "nitrogen": 0}, "what": "one cell of amorphous Ga₀.₇Y₀.₃O₁.₅", "formula": "Ga32Y14O69", "method": "Quenched from the melt with the learned potential PET-MAD, which also gave the vibrations, and relaxed with its cell in r²SCAN (our DFT code). The gap with vibrations is from one snapshot, so its difference from the gap at rest is noisy. A gap is at Γ. It passes over one filled level for every 20 anions, and up to as many empty ones that are spread over fewer than ten atoms. The optical permittivity is from r²SCAN in VASP.", "check_against_measurements": {"summary": "Barriers for holes were compared with 18 photoemission values from three groups, mostly of simple oxides on GaN. A change of insulator within one group's values was 0.63 eV off, against 1.03 eV for predicting no change, but among the metal oxides alone it was hardly better than predicting no change. Barriers for electrons failed the same check (1.6 eV off, no better than no change), and oxynitrides, the interface's own dipole and the other properties are unchecked.", "properties": {"barrier for holes": {"bar": "missed, with an error in a change of 0.63 eV, where 0.5 was allowed and predicting no change gives 1.03", "least_change_taken_as_resolved": "0.65 eV"}}, "failed": {"barrier for electrons": "an error in a change of 1.63 eV, against a bar of 0.50 and 1.60 for predicting no change"}}, "known_limit": "Against 12 measured cases on GaN and SiC, ten of this method's conduction edges were within about 0.8 eV, as often high as low. MgO's was about 3 eV too low, and that of an oxide of Al and Ti 1.5 eV too high. So a change in the barrier for electrons between insulators was no better than predicting none.", "caveats": ["By our own rule, a cell is partly crystallised if its cations' strongest Bragg peak is over half a perfect crystal's. Glassy ones have 0.15 to 0.4 of it, and some lie between.", "The hybrid's gaps of these glasses can miss those of real films by about 2 eV either way. Silica's is 9.9 eV against a measured 8.9 (Afanas'ev and Stesmans, 2000), and MgO's barriers on GaN are 2.3 eV for holes and 0.1 for electrons, against a measured 1.2 and 2.8 (Supardan and colleagues, 2019)."], "quench_ps": 14.1, "partly_crystallised": false, "density_g_cm3": 5.015, "optical_permittivity_zz": 3.501, "gap_ev": {"r2scan": 3.378, "hse06": 4.477, "dielectric_dependent_pbe0": 5.561, "dielectric_dependent_pbe0_with_vibrations": 5.283}, "cations": {"Ga": {"anions_around": 4.25, "median_bond_angstrom": 1.864}, "Y": {"anions_around": 6.714, "median_bond_angstrom": 2.328}}, "largest_force_left_ev_angstrom": 0.012, "structure_from_learned_potential": {"lattice_angstrom": [[11.538, 0.0, 0.0], [0.0, 11.538, 0.0], [0.0, 0.0, 11.538]], "sites_fractional": [["Y", 0.0598, 0.6656, 0.5154], ["Ga", 0.6842, 0.8745, 0.5941], ["Ga", 0.6041, 0.2405, 0.3557], ["Ga", 0.8679, 0.6137, 0.2813], ["Ga", 0.2664, 0.8614, 0.6498], ["O", 0.3157, 0.4037, 0.1891], ["O", 0.8607, 0.474, 0.3529], ["O", 0.8318, 0.7394, 0.819], ["Ga", 0.0897, 0.767, 0.8112], ["Y", 0.3436, 0.9041, 0.0031], ["O", 0.7008, 0.7143, 0.6002], ["O", 0.2237, 0.2278, 0.4472], ["Ga", 0.2181, 0.1127, 0.8919], ["O", 0.7491, 0.5132, 0.7551], ["O", 0.0341, 0.9046, 0.7572], ["O", 0.8099, 0.8233, 0.033], ["O", 0.9783, 0.1959, 0.2929], ["O", 0.9815, 0.3077, 0.4914], ["O", 0.5055, 0.2313, 0.4889], ["Ga", 0.356, 0.6726, 0.8462], ["O", 0.9828, 0.718, 0.3351], ["Ga", 0.7834, 0.1003, 0.7083], ["Ga", 0.9652, 0.8893, 0.3677], ["Ga", 0.4945, 0.6203, 0.0392], ["O", 0.6101, 0.9033, 0.7299], ["O", 0.4763, 0.133, 0.7145], ["Y", 0.5906, 0.0647, 0.0884], ["O", 0.3272, 0.0061, 0.8394], ["O", 0.4319, 0.7419, 0.3987], ["Ga", 0.7106, 0.7633, 0.152], ["O", 0.947, 0.1129, 0.6437], ["Ga", 0.0769, 0.0441, 0.1413], ["Ga", 0.8703, 0.2383, 0.0776], ["O", 0.5454, 0.213, 0.968], ["O", 0.1651, 0.3003, 0.6608], ["O", 0.899, 0.5784, 0.5706], ["O", 0.5927, 0.0945, 0.293], ["Y", 0.9563, 0.9809, 0.9129], ["O", 0.7464, 0.2689, 0.4177], ["Y", 0.1287, 0.4728, 0.7542], ["O", 0.7319, 0.2452, 0.6599], ["Ga", 0.6695, 0.9594, 0.3262], ["O", 0.9304, 0.543, 0.9205], ["Ga", 0.3565, 0.7141, 0.2625], ["Ga", 0.8945, 0.6952, 0.9716], ["O", 0.1975, 0.0012, 0.6144], ["O", 0.3095, 0.2462, 0.9015], ["O", 0.5048, 0.3525, 0.7393], ["O", 0.4624, 0.6086, 0.2009], ["Ga", 0.1407, 0.3569, 0.5033], ["Ga", 0.1149, 0.1486, 0.3653], ["O", 0.5266, 0.9414, 0.9374], ["O", 0.2981, 0.5279, 0.8291], ["O", 0.2558, 0.7884, 0.7966], ["O", 0.0333, 0.9095, 0.217], ["O", 0.8248, 0.9672, 0.3487], ["Ga", 0.0347, 0.2273, 0.7169], ["Y", 0.3462, 0.1254, 0.5558], ["O", 0.412, 0.9236, 0.619], ["O", 0.1049, 0.4192, 0.3457], ["O", 0.6314, 0.4552, 0.5544], ["O", 0.1931, 0.508, 0.5517], ["O", 0.9481, 0.3663, 0.7299], ["O", 0.2389, 0.7422, 0.5458], ["O", 0.4196, 0.5114, 0.4131], ["Y", 0.5874, 0.6218, 0.4556], ["O", 0.3662, 0.0029, 0.4014], ["O", 0.7241, 0.6823, 0.2905], ["Ga", 0.8227, 0.6483, 0.689], ["Ga", 0.5868, 0.2977, 0.6084], ["Ga", 0.443, 0.4552, 0.2681], ["O", 0.7989, 0.3325, 0.9565], ["O", 0.4087, 0.0347, 0.1249], ["O", 0.3593, 0.7072, 0.0067], ["O", 0.9569, 0.1076, 0.0595], ["O", 0.1116, 0.3965, 0.9302], ["O", 0.5161, 0.6803, 0.8431], ["Ga", 0.9595, 0.3557, 0.3087], ["Ga", 0.323, 0.0001, 0.2498], ["Ga", 0.4451, 0.8819, 0.4675], ["Y", 0.0931, 0.7351, 0.1672], ["O", 0.6047, 0.8805, 0.4523], ["O", 0.146, 0.5451, 0.1032], ["O", 0.9255, 0.628, 0.1285], ["Y", 0.662, 0.8112, 0.8875], ["O", 0.9846, 0.8415, 0.5266], ["O", 0.7266, 0.2015, 0.1311], ["O", 0.2869, 0.8444, 0.1972], ["O", 0.9487, 0.367, 0.1403], ["O", 0.2189, 0.6413, 0.3037], ["O", 0.7655, 0.0078, 0.5784], ["O", 0.039, 0.0293, 0.4397], ["Ga", 0.1979, 0.4927, 0.2465], ["Ga", 0.4582, 0.2345, 0.8382], ["Ga", 0.8501, 0.4249, 0.8417], ["Y", 0.5564, 0.5312, 0.73], ["O", 0.1678, 0.0043, 0.0101], ["O", 0.6287, 0.8937, 0.1861], ["O", 0.063, 0.6467, 0.7179], ["O", 0.7928, 0.0362, 0.8493], ["O", 0.4568, 0.628, 0.6052], ["O", 0.5628, 0.3552, 0.2455], ["O", 0.0711, 0.1368, 0.8415], ["Ga", 0.3268, 0.6025, 0.5164], ["Ga", 0.0384, 0.9727, 0.6065], ["O", 0.6423, 0.6748, 0.0374], ["O", 0.1941, 0.0953, 0.2374], ["Ga", 0.4794, 0.9842, 0.775], ["Y", 0.2899, 0.4173, 0.9923], ["Ga", 0.0162, 0.4724, 0.0389], ["Y", 0.8659, 0.1302, 0.4527], ["Y", 0.6316, 0.3502, 0.0553], ["Y", 0.8242, 0.4043, 0.5505], ["O", 0.0426, 0.7731, 0.9657], ["O", 0.4871, 0.4673, 0.9948]]}, "structure_after_r2scan": {"lattice_angstrom": [[11.579, -0.024, 0.153], [-0.024, 11.333, 0.258], [0.153, 0.258, 11.563]], "sites_fractional": [["Y", 0.0654, 0.6609, 0.5179], ["Ga", 0.6708, 0.8682, 0.5933], ["Ga", 0.6074, 0.2407, 0.3585], ["Ga", 0.8689, 0.6184, 0.2901], ["Ga", 0.2668, 0.8647, 0.6488], ["O", 0.3176, 0.4037, 0.1998], ["O", 0.8596, 0.4724, 0.3601], ["O", 0.8308, 0.736, 0.8198], ["Ga", 0.0943, 0.7523, 0.8118], ["Y", 0.3423, 0.9116, 0.0028], ["O", 0.6958, 0.7067, 0.6078], ["O", 0.2246, 0.23, 0.433], ["Ga", 0.2129, 0.1178, 0.8784], ["O", 0.7569, 0.5062, 0.7538], ["O", 0.0356, 0.8921, 0.7573], ["O", 0.8184, 0.8305, 0.0297], ["O", 0.9738, 0.201, 0.3013], ["O", 0.99, 0.2905, 0.522], ["O", 0.5058, 0.2367, 0.4913], ["Ga", 0.3595, 0.6736, 0.8512], ["O", 0.9861, 0.7161, 0.3399], ["Ga", 0.7738, 0.0908, 0.7085], ["Ga", 0.9652, 0.8859, 0.37], ["Ga", 0.4984, 0.6286, 0.035], ["O", 0.5969, 0.8954, 0.7291], ["O", 0.4825, 0.1436, 0.715], ["Y", 0.5857, 0.0693, 0.09], ["O", 0.3235, 0.0085, 0.8305], ["O", 0.422, 0.7453, 0.3965], ["Ga", 0.7172, 0.7661, 0.151], ["O", 0.9366, 0.0947, 0.6477], ["Ga", 0.0756, 0.0443, 0.1341], ["Ga", 0.8655, 0.2341, 0.0747], ["O", 0.5454, 0.2239, 0.9697], ["O", 0.1817, 0.2841, 0.6534], ["O", 0.9009, 0.5808, 0.5698], ["O", 0.5892, 0.0929, 0.3004], ["Y", 0.9576, 0.9776, 0.9067], ["O", 0.7498, 0.2673, 0.418], ["Y", 0.1498, 0.4551, 0.7543], ["O", 0.7305, 0.2429, 0.6632], ["Ga", 0.6716, 0.9577, 0.3258], ["O", 0.9262, 0.5395, 0.9308], ["Ga", 0.3547, 0.718, 0.259], ["Ga", 0.8941, 0.6939, 0.9743], ["O", 0.1924, 0.0035, 0.6113], ["O", 0.3096, 0.2482, 0.8983], ["O", 0.5083, 0.3649, 0.7399], ["O", 0.4643, 0.6164, 0.1996], ["Ga", 0.1444, 0.3546, 0.4997], ["Ga", 0.1133, 0.1498, 0.3611], ["O", 0.5245, 0.9509, 0.9369], ["O", 0.3036, 0.5261, 0.8383], ["O", 0.2576, 0.7852, 0.7946], ["O", 0.031, 0.9089, 0.2161], ["O", 0.8244, 0.9635, 0.3538], ["Ga", 0.0306, 0.223, 0.69], ["Y", 0.3392, 0.135, 0.556], ["O", 0.4098, 0.9347, 0.6115], ["O", 0.0926, 0.4201, 0.3485], ["O", 0.6375, 0.4586, 0.5519], ["O", 0.1995, 0.505, 0.5468], ["O", 0.9628, 0.3678, 0.733], ["O", 0.2388, 0.746, 0.5476], ["O", 0.426, 0.5129, 0.4151], ["Y", 0.5883, 0.6267, 0.4505], ["O", 0.3568, 0.0105, 0.397], ["O", 0.7244, 0.6852, 0.295], ["Ga", 0.8268, 0.6494, 0.6896], ["Ga", 0.5849, 0.2982, 0.6118], ["Ga", 0.4464, 0.4591, 0.27], ["O", 0.7997, 0.3235, 0.9509], ["O", 0.4046, 0.0432, 0.1222], ["O", 0.3575, 0.7126, 0.0091], ["O", 0.9541, 0.1056, 0.0543], ["O", 0.1189, 0.3898, 0.9368], ["O", 0.5198, 0.6792, 0.8532], ["Ga", 0.9507, 0.3595, 0.2983], ["Ga", 0.3152, 0.0072, 0.2473], ["Ga", 0.4389, 0.8879, 0.4613], ["Y", 0.0925, 0.7352, 0.1648], ["O", 0.5991, 0.868, 0.4497], ["O", 0.1436, 0.5418, 0.1066], ["O", 0.921, 0.6354, 0.1359], ["Y", 0.671, 0.8281, 0.8899], ["O", 0.9788, 0.8339, 0.5313], ["O", 0.7219, 0.2009, 0.1341], ["O", 0.2823, 0.8505, 0.1953], ["O", 0.9387, 0.3664, 0.1367], ["O", 0.2177, 0.6404, 0.3023], ["O", 0.7464, 0.0079, 0.5774], ["O", 0.0386, 0.0249, 0.4378], ["Ga", 0.1968, 0.491, 0.2506], ["Ga", 0.4611, 0.2414, 0.8394], ["Ga", 0.8615, 0.4232, 0.8412], ["Y", 0.5681, 0.5448, 0.726], ["O", 0.1654, 0.0064, 0.0037], ["O", 0.6352, 0.8973, 0.1853], ["O", 0.0708, 0.6293, 0.723], ["O", 0.7829, 0.0134, 0.8479], ["O", 0.4575, 0.6337, 0.6041], ["O", 0.5674, 0.3597, 0.2459], ["O", 0.0678, 0.1355, 0.8261], ["Ga", 0.3322, 0.6091, 0.5131], ["Ga", 0.0363, 0.9633, 0.6062], ["O", 0.6482, 0.6812, 0.0395], ["O", 0.1866, 0.1034, 0.2276], ["Ga", 0.4769, 0.9893, 0.7726], ["Y", 0.2961, 0.4117, 0.0018], ["Ga", 0.0227, 0.4677, 0.0365], ["Y", 0.8633, 0.1242, 0.4575], ["Y", 0.6352, 0.3582, 0.055], ["Y", 0.826, 0.4039, 0.5558], ["O", 0.0452, 0.7663, 0.9655], ["O", 0.4865, 0.4704, 0.0061]]}, "run_times": ["r²SCAN and HSE06 on the channel's crystal in our DFT code (4 atoms): 11 s on 16 vCPUs (Intel Xeon).", "melt, quench and vibrations of the glass with PET-MAD, 6 runs (115 atoms): 2,493 to 2,581 s each on 4 vCPUs (AMD EPYC).", "r²SCAN relaxation of the glass in our DFT code, 6 runs (115 atoms): 159 to 598 s each on 16 vCPUs (AMD EPYC, Intel Xeon).", "levels of the glass in our DFT code, once with HSE06 and twice with dielectric-dependent PBE0, 6 runs (115 atoms): 374 to 650 s each on 16 vCPUs (AMD EPYC).", "melt and quench of the insulator on the channel with PET-MAD, 10 runs (302 atoms): 751 to 1,780 s each on 16 vCPUs (AMD EPYC, Intel Xeon).", "r²SCAN relaxation of the stack in our DFT code, 10 runs (392 atoms): 358 to 1,134 s each on 16 vCPUs (AMD EPYC, Intel Xeon)."]}